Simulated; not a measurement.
{"formula": "SnVSbO6", "space_group": "P4_2nm", "property": "surface energy and band edges", "of": {"face": "(0 0 1)", "terminations": ["SbO2, with VO2 at 1.53 Å beneath it as cut", "SnO2, with VO2 at 1.62 Å beneath it as cut"]}, "method": {"name": "r²SCAN+U (U = 1 eV on V) on a slab", "program": "dft"}, "notes": ["The cut breaks 9.2 Sb–O (1.99 Å) and 9.2 Sn–O (2.05 Å) bonds per nm², for the two new faces together.", "The slab's two sides differ, so its energy and stress are their means, and any pair of numbers is in the order of the terminations.", "The slab is bare and stoichiometric. A learned potential (PET-OMat) chose its cut and starting positions, from which r²SCAN+U relaxed it, with its middle held.", "The values leave out spin–orbit coupling.", "The remaining notes are on the crystal's structure and ground state.", "In our tests on oxides, the gap in r²SCAN with a U missed measured ones by 0.5 eV on average, and was about as often too wide as too narrow.", "r²SCAN+U can choose the wrong magnetic order, or give one to a crystal that really has none."], "caution": "Some of these results are doubtful; see the notes after them.", "values": {"mean_surface_energy_J_per_m2": null, "ionisation_energy_eV": null, "electron_affinity_eV": null}, "structure": {"cell": {"a": 4.664, "c": 9.41}, "sites": [["Sn", "2a", 0, 0, 0], ["V", "2a", 0, 0, 0.3321], ["Sb", "2a", 0, 0, 0.6656], ["O", "4c", 0.1899, 0.1899, 0.5017], ["O", "4c", 0.1969, 0.1969, 0.8279], ["O", "4c", 0.1989, 0.1989, 0.1678]], "relaxed_in": "r²SCAN+U (U = 1 eV on V)", "starting_structure": "a guess, made by putting other elements into another crystal's structure, and relaxing or resizing it with learned potentials", "slab": {"atoms": 108, "thickness_A": 28.2, "surface_cell": {"a": 4.66, "b": 9.33, "gamma": 90.0}}}, "ground_state": {"method": "r²SCAN+U", "program": "dft", "energy_above_hull_meV_per_atom": 0, "magnetic_order": "antiferromagnetic"}, "notes_on_the_results": {"notes": ["Those differ slightly, which adds to the error of any difference between the runs, and can by itself fail a check.", "The slab, or the cell that it's set against, may not have kept the crystal's state of spins and orbitals, since the slab has under a quarter of that cell's gap. So its figures are unreliable, and none is given as a value.", "In the slab's middle, the orbitals that have a U started from the crystal's own filling. Near its faces they went on from a thinner slab's, which had started from that too. The free atoms were slightly shaken. Some or all of the outer V ions ended in another filling than the crystal's. The outer ions' other fillings weren't searched, and one may lie lower."], "on_the_method": {"known_error": "None applies, since it gives no value."}}, "run_times": {"this_property": ["The learned potential PET-OMat, first guess at the structure, which DFT may not use (36 atoms): 9 s on 4 vCPUs (Intel Xeon).", "The learned potential PET-OMat, screening and relaxations of candidate slabs, 5 runs: from 11 s (at most 96 atoms) to 6.5 min (at most 200 atoms, 8 faces) on 16 vCPUs (Intel Xeon), summing to 12 min.", "r²SCAN+U relaxation in a fixed cell, 13 runs (spin-polarised): from 56 s (36 atoms, 45 k-points, 5 steps) to 52 min (108 atoms, 32 k-points, cell with vacuum, 13 steps) on 16 vCPUs, summing to 2.8 h.", "r²SCAN+U relaxation in a fixed cell, 3 runs (spin-polarised): from 10 min (36 atoms, 504 k-points, 6 steps) to 39 min (180 atoms, 16 k-points, cell with vacuum, 8 steps) on 32 vCPUs (Intel Xeon), summing to 66 min.", "r²SCAN+U single point, 17 runs (spin-polarised): from 24 s (36 atoms, 36 k-points) to 14 min (108 atoms, 72 k-points, cell with vacuum) on 16 vCPUs, summing to 83 min.", "r²SCAN+U single point, 5 runs (spin-polarised, cell with vacuum): from 16 min (108 atoms, 72 k-points) to 52 min (180 atoms, 36 k-points) on 32 vCPUs (Intel Xeon), summing to 2.8 h.", "r²SCAN+U single point with band energies, 2 runs (spin-polarised): 29 s (36 atoms, 45 k-points, bands at 1 k-point) and 19 min (216 atoms, 6 k-points, bands at 14 k-points, cell with vacuum) on 16 vCPUs (AMD EPYC).", "HSE06 single point with band energies (36 atoms, 45 k-points, bands at 2 k-points, spin-polarised): 3.4 min on 32 vCPUs (Intel Xeon).", "HSE06 single point, 2 runs (spin-polarised, cell with vacuum): 5.2 h (72 atoms, 15 k-points) and 5.2 h (144 atoms, 2 k-points) on 32 vCPUs (Intel Xeon).", "HSE06 single point, unfinished (72 atoms, 15 k-points, spin-polarised, cell with vacuum): 15 h on 16 vCPUs (Intel Xeon).", "r²SCAN+U single point (180 atoms, 6 k-points, spin-polarised, cell with vacuum): 32 min on 32 vCPUs (AMD EPYC).", "HSE06 single point, out of memory (108 atoms, 6 k-points, spin-polarised, cell with vacuum): 93 s on 32 vCPUs (Intel Xeon).", "Together these used 792 vCPU-hours.", "These runs were for 4 cuts of its faces together."]}}